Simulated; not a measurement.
{"formula": "Pd4Pt", "space_group": "I4/m", "property": "magnetocrystalline anisotropy and orbital moments", "method": {"name": "r²SCAN with spin–orbit coupling, in the projected form, by second variation, summed by tetrahedra, without the spins' canting", "program": "dft", "known_error": "On 20 ferromagnetic metals in our tests, given their measured structures and orders, it had the measured easy direction for 16 and the anisotropy constant within a factor of two for 10, but another order can reverse its sign. r²SCAN has no unique form for spins that can tilt. On 60 random magnets with small cells, in the DFT code but with smearing, older PAW data and coarser k-meshes, the spin–orbit part in its multicollinear form, which we trust less, differed from the projected form's by a median of 21%, and had the other sign for 6."}, "notes": ["With so heavy an element, second variation can be a third off a self-consistent result.", "The anisotropy is for 0 K, and includes the dipolar energy. We haven't tested the orbital moments against measurements.", "The remaining notes are on the crystal's structure and ground state.", "The magnetic orders were compared without spin–orbit coupling, which is strong on Pt, and can change which is lowest.", "r²SCAN can give a metal moments that are too large, or that the real one lacks, and can choose the wrong order."], "caution": "The crystal's structure or ground state is in some doubt; see the notes after the results.", "structure": {"cell": {"a": 6.19, "c": 3.92}, "sites": [["Pd", "8h", 0.2009, 0.3997, 0], ["Pt", "2a", 0, 0, 0]], "relaxed_in": "r²SCAN", "starting_structure": "a calculated one from the Alexandria database"}, "values": {"anisotropy_constant_MJ_per_m3": -7.35, "anisotropy_energy_meV_per_magnetic_atom": -0.69, "easy_plane_at_right_angles_to": "c", "direction_is_clear_of_the_k_point_error": true, "field_that_turns_it_out_of_the_plane_T": 54, "spin_magnetisation_T": 0.35, "orbital_moments_μB": {"spins along c": {"Pd": 0.025, "Pt": 0.233}, "spins along a": {"Pd": 0.025, "Pt": 0.233}}}, "ground_state": {"method": "r²SCAN", "program": "dft", "energy_above_hull_meV_per_atom": 4, "magnetic_order": "ferromagnetic"}, "notes_on_the_results": {"notes": ["Spin–orbit coupling is added to the collinear state by second variation. In r²SCAN the spin moments within atomic spheres are Pd 0.43, Pt 0.59 μB. The magnetic atoms are taken to be those of Pd and Pt.", "The spins lie in the plane at right angles to c. Along c they cost 0.69 meV per magnetic atom more, so K = −7.35 MJ/m³, to within about 0.61 from the k-points and how they are summed.", "In meV per magnetic atom, the energy along a less that along c is made of −0.57 from spin–orbit coupling in second variation with smearing, −0.11 from removing the smearing and +0.00 from the dipolar fields between the atoms (without a sample's shape). Half the change in each element's spin–orbit energy is Pd +0.32, Pt −0.88. That splits what two elements cause together equally between them, and would add up to the first part if second order were exact.", "Orbital moments are means over a site's atoms, projected on orthogonalised (Löwdin) atomic orbitals, in second variation, and positive where parallel to the atom's spin.", "As a magnet it has no easy axis, and so no magnetic hardness.", "The dipolar part is summed over the spin density of the run without spin–orbit coupling. It leaves out each atom's field on itself, taking an atom to be all the points that lie nearest to it.", "In its projected form, r²SCAN sees the spin density only along the direction that is being tested, so a tilt of the spins away from that direction has no exchange field. Symmetry lets the spins cant when they lie along some of these directions. The projected form leaves out the energy of that canting, which can exceed the whole anisotropy, and reverse its sign.", "The finest k-mesh has 19,440 points. The directions' energies are summed on it by tetrahedra, which have no smearing but converge more slowly with the k-mesh. The density, the spin and orbital moments and the elements' shares have a Gaussian smearing of 0.1 eV. The PAW data and the cutoff, of 627 eV, are the defaults of the DFT code.", "The remaining notes are on the crystal's structure and ground state.", "Learned potentials relaxed some other structures of this formula and put them higher, and DFT didn't calculate them, so one may still be lower.", "Spin–orbit coupling takes the ground state's density of states at the Fermi level from 1.29 to 1.59 per eV per atom. So large a change may come from a sharp peak, and is then unreliable."]}, "run_times": {"this_property": ["r²SCAN single point (5 atoms, 720 k-points, spin-polarised): 22 s on 4 vCPUs (Intel Xeon).", "NumPy and SciPy, dipolar sum over the spin density: 3 s on 4 vCPUs (Intel Xeon).", "r²SCAN single point with force-theorem magnetic anisotropy, continued from the converged state, 2 runs (5 atoms, 720 k-points, spin-polarised): 3.2 min (5,760-point k-mesh for the non-self-consistent bands) and 8.5 min (19,440-point k-mesh for the non-self-consistent bands) on 4 vCPUs (Intel Xeon).", "Together these used 48 vCPU-minutes."]}}